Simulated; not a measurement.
{"series": "A free film of a compound in the phase tetragonal (P4₂/nmc) with (001) faces, 6 layers of cations thick, at its crystal's own lattice, with 2 × (HCl taken up) on each face of the cell", "what_changes": "the compound", "about": "These values are gathered from the members' own records, and the series may have further members that aren't given here. A pair of members is compared in the methods that have both. The methods disagree on it if two put it in opposite orders, each by more than any stated margin, and it's otherwise too close to tell if one is within that margin. Signs are counted likewise. A percentage is null where the mean size is within the margin. Agreement between methods doesn't show that they're right.", "quantities": [{"quantity": "the mean surface energy of its two faces, against free HCl at 0 K, in J/m²", "methods_and_checks": ["Single points, in VASP unless another code is named, on r²SCAN+rVV10 structures that the learned potential PET-MAD searched, at 0 K with static nuclei. One-shot HSE06 is HSE06's energy and levels on r²SCAN+rVV10's orbitals, without self-consistency. It hasn't been checked against measurements. A search with twice the effort, from another seed, found a lower form, by over 0.02 J/m², in 3 of 34 films with an ending or moved ions that keep their phase. The largest gain was 0.09 J/m², or 8% of their mean surface energy. The records give the forms so found, but a film with no such start may have missed as much."], "members": [{"member": "HfO2", "note": "A film that we count as having left this phase is 0.20 J/m² lower in r²SCAN+rVV10. Any faces with which it leaves its phase are passed over, so its faces needn't be those that it has at other thicknesses. The bare film that its change counts from is only metastable, 0.19 J/m² over one that has left the phase, in r²SCAN+rVV10.", "r²SCAN+rVV10": -0.15, "r²SCAN": -0.127, "PBEsol": -0.176, "LDA": -0.478, "one-shot HSE06": -0.054, "HSE06": -0.06}, {"member": "ZrO2", "note": "A film that we count as having left this phase is 0.02 J/m² lower in r²SCAN+rVV10. The bare film that its change counts from is only metastable, 0.03 J/m² over one that has left the phase, in r²SCAN+rVV10.", "r²SCAN+rVV10": -0.188, "r²SCAN": -0.16, "PBEsol": -0.2, "LDA": -0.488, "one-shot HSE06": -0.084, "HSE06": -0.088}, {"member": "Hf0.5Zr0.5O2", "note": "A film that we count as having left this phase is 0.08 J/m² lower in r²SCAN+rVV10. The bare film that its change counts from is only metastable, 0.13 J/m² over one that has left the phase, in r²SCAN+rVV10.", "r²SCAN+rVV10": -0.179, "r²SCAN": -0.154, "PBEsol": -0.194, "LDA": -0.487, "one-shot HSE06": -0.076, "HSE06": -0.08}], "agreement": {"margin": 0.02, "all methods": {"on_each_member's_sign": {"agree": 3, "disagree": 0}, "on_each_pair's_order": {"agree": 0, "disagree": 0, "too_close_to_tell": 3}}, "r²SCAN against r²SCAN+rVV10": {"on_each_member's_sign": {"agree": 3, "disagree": 0}, "on_each_pair's_order": {"agree": 2, "disagree": 0, "too_close_to_tell": 1}, "mean_difference": 0.0253, "mean_absolute_difference_as_percent_of_the_mean_size": 14.7, "mean_absolute_difference_in_changes_between_members_as_percent_of_their_mean_size": 13.2}, "PBEsol against r²SCAN+rVV10": {"on_each_member's_sign": {"agree": 3, "disagree": 0}, "on_each_pair's_order": {"agree": 1, "disagree": 0, "too_close_to_tell": 2}, "mean_difference": -0.0177, "mean_absolute_difference_as_percent_of_the_mean_size": 10.3, "mean_absolute_difference_in_changes_between_members_as_percent_of_their_mean_size": 36.8}, "LDA against r²SCAN+rVV10": {"on_each_member's_sign": {"agree": 3, "disagree": 0}, "on_each_pair's_order": {"agree": 0, "disagree": 0, "too_close_to_tell": 3}, "mean_difference": -0.312, "mean_absolute_difference_as_percent_of_the_mean_size": 181.0, "mean_absolute_difference_in_changes_between_members_as_percent_of_their_mean_size": 73.7}, "one-shot HSE06 against r²SCAN+rVV10": {"on_each_member's_sign": {"agree": 3, "disagree": 0}, "on_each_pair's_order": {"agree": 2, "disagree": 0, "too_close_to_tell": 1}, "mean_difference": 0.101, "mean_absolute_difference_as_percent_of_the_mean_size": 58.6, "mean_absolute_difference_in_changes_between_members_as_percent_of_their_mean_size": 21.1}, "HSE06 against r²SCAN+rVV10": {"on_each_member's_sign": {"agree": 3, "disagree": 0}, "on_each_pair's_order": {"agree": 1, "disagree": 0, "too_close_to_tell": 2}, "mean_difference": 0.0963, "mean_absolute_difference_as_percent_of_the_mean_size": 55.9, "mean_absolute_difference_in_changes_between_members_as_percent_of_their_mean_size": 26.3}}}, {"quantity": "the film's energy over the compound's usual crystal, against free HCl at 0 K, in meV per cation", "methods_and_checks": ["Single points, in VASP unless another code is named, on r²SCAN+rVV10 structures that the learned potential PET-MAD searched, at 0 K with static nuclei. One-shot HSE06 is HSE06's energy and levels on r²SCAN+rVV10's orbitals, without self-consistency. It hasn't been checked against measurements. A search with twice the effort, from another seed, found a lower form, by over 0.02 J/m², in 3 of 34 films with an ending or moved ions that keep their phase. The largest gain was 0.09 J/m², or 8% of their mean surface energy. The records give the forms so found, but a film with no such start may have missed as much."], "members": [{"member": "HfO2", "note": "A film that we count as having left this phase is 0.20 J/m² lower in r²SCAN+rVV10. Any faces with which it leaves its phase are passed over, so its faces needn't be those that it has at other thicknesses. The bare film that its change counts from is only metastable, 0.19 J/m² over one that has left the phase, in r²SCAN+rVV10.", "r²SCAN+rVV10": 88.0, "r²SCAN": 113.9, "PBEsol": 88.3, "LDA": -11.9, "one-shot HSE06": 141.3, "HSE06": 138.7}, {"member": "ZrO2", "note": "A film that we count as having left this phase is 0.02 J/m² lower in r²SCAN+rVV10. The bare film that its change counts from is only metastable, 0.03 J/m² over one that has left the phase, in r²SCAN+rVV10.", "r²SCAN+rVV10": 10.2, "r²SCAN": 36.6, "PBEsol": 24.9, "LDA": -76.5, "one-shot HSE06": 74.2, "HSE06": 71.7}, {"member": "Hf0.5Zr0.5O2", "note": "A film that we count as having left this phase is 0.08 J/m² lower in r²SCAN+rVV10. The bare film that its change counts from is only metastable, 0.13 J/m² over one that has left the phase, in r²SCAN+rVV10.", "r²SCAN+rVV10": 46.8, "r²SCAN": 72.7, "PBEsol": 55.1, "LDA": -45.3, "one-shot HSE06": 105.3, "HSE06": 102.9}], "agreement": {"margin": 3.0, "all methods": {"on_each_member's_sign": {"agree": 0, "disagree": 3}, "on_each_pair's_order": {"agree": 3, "disagree": 0}}, "r²SCAN against r²SCAN+rVV10": {"on_each_member's_sign": {"agree": 3, "disagree": 0}, "on_each_pair's_order": {"agree": 3, "disagree": 0}, "mean_difference": 26.1, "mean_absolute_difference_as_percent_of_the_mean_size": 53.9, "mean_absolute_difference_in_changes_between_members_as_percent_of_their_mean_size": 0.6}, "PBEsol against r²SCAN+rVV10": {"on_each_member's_sign": {"agree": 3, "disagree": 0}, "on_each_pair's_order": {"agree": 3, "disagree": 0}, "mean_difference": 7.77, "mean_absolute_difference_as_percent_of_the_mean_size": 16.1, "mean_absolute_difference_in_changes_between_members_as_percent_of_their_mean_size": 18.5}, "LDA against r²SCAN+rVV10": {"on_each_member's_sign": {"agree": 0, "disagree": 3}, "on_each_pair's_order": {"agree": 3, "disagree": 0}, "mean_difference": -92.9, "mean_absolute_difference_as_percent_of_the_mean_size": 192.2, "mean_absolute_difference_in_changes_between_members_as_percent_of_their_mean_size": 17.0}, "one-shot HSE06 against r²SCAN+rVV10": {"on_each_member's_sign": {"agree": 3, "disagree": 0}, "on_each_pair's_order": {"agree": 3, "disagree": 0}, "mean_difference": 58.6, "mean_absolute_difference_as_percent_of_the_mean_size": 121.2, "mean_absolute_difference_in_changes_between_members_as_percent_of_their_mean_size": 13.8}, "HSE06 against r²SCAN+rVV10": {"on_each_member's_sign": {"agree": 3, "disagree": 0}, "on_each_pair's_order": {"agree": 3, "disagree": 0}, "mean_difference": 56.1, "mean_absolute_difference_as_percent_of_the_mean_size": 116.1, "mean_absolute_difference_in_changes_between_members_as_percent_of_their_mean_size": 13.9}}}, {"quantity": "the film's gap, in eV", "methods_and_checks": ["Single points, in VASP unless another code is named, on r²SCAN+rVV10 structures that the learned potential PET-MAD searched, at 0 K with static nuclei. One-shot HSE06 is HSE06's energy and levels on r²SCAN+rVV10's orbitals, without self-consistency. The crystals' ionisation energies in HSE06, one-shot or self-consistent, against 9 from photoemission on oxides and GaN: 7% off on average (our mark is 10%), and 3 are too large in size; the changes between them are 71% off (mark 50%), and 24 of 27 go the right way. This missed our marks. A search with twice the effort, from another seed, found a lower form, by over 0.02 J/m², in 3 of 34 films with an ending or moved ions that keep their phase. The largest gain was 0.09 J/m², or 8% of their mean surface energy. The records give the forms so found, but a film with no such start may have missed as much. With hydrogen on the faces, the levels depend on which of several nearly tied arrangements is lowest. In 33 of our first 94 watered films with several forms, those within 0.1 eV of each other differed by over 0.5 eV in the vacuum's step, and by up to 1.9 eV, or 30% of an ionisation energy. One-shot gaps are wider than self-consistent ones by 10% in TiO2, 32% in CeO2, and within 5% of them in our other compounds that had both."], "members": [{"member": "HfO2", "note": "A film that we count as having left this phase is 0.20 J/m² lower in r²SCAN+rVV10. Any faces with which it leaves its phase are passed over, so its faces needn't be those that it has at other thicknesses. The bare film that its change counts from is only metastable, 0.19 J/m² over one that has left the phase, in r²SCAN+rVV10.", "r²SCAN+rVV10": 4.19, "one-shot HSE06": 5.36, "HSE06": 5.17}, {"member": "ZrO2", "note": "A film that we count as having left this phase is 0.02 J/m² lower in r²SCAN+rVV10. The bare film that its change counts from is only metastable, 0.03 J/m² over one that has left the phase, in r²SCAN+rVV10.", "r²SCAN+rVV10": 3.58, "one-shot HSE06": 4.73, "HSE06": 4.55}, {"member": "Hf0.5Zr0.5O2", "note": "A film that we count as having left this phase is 0.08 J/m² lower in r²SCAN+rVV10. The bare film that its change counts from is only metastable, 0.13 J/m² over one that has left the phase, in r²SCAN+rVV10.", "r²SCAN+rVV10": 3.81, "one-shot HSE06": 4.98, "HSE06": 4.8}], "agreement": {"margin": 0.05, "all methods": {"on_each_member's_sign": {"agree": 3, "disagree": 0}, "on_each_pair's_order": {"agree": 3, "disagree": 0}}, "one-shot HSE06 against r²SCAN+rVV10": {"on_each_member's_sign": {"agree": 3, "disagree": 0}, "on_each_pair's_order": {"agree": 3, "disagree": 0}, "mean_difference": 1.16, "mean_absolute_difference_as_percent_of_the_mean_size": 30.1, "mean_absolute_difference_in_changes_between_members_as_percent_of_their_mean_size": 3.3}, "HSE06 against r²SCAN+rVV10": {"on_each_member's_sign": {"agree": 3, "disagree": 0}, "on_each_pair's_order": {"agree": 3, "disagree": 0}, "mean_difference": 0.98, "mean_absolute_difference_as_percent_of_the_mean_size": 25.4, "mean_absolute_difference_in_changes_between_members_as_percent_of_their_mean_size": 3.3}}}, {"quantity": "the crystal's ionisation energy through the film's faces, as their mean, in eV", "methods_and_checks": ["Single points, in VASP unless another code is named, on r²SCAN+rVV10 structures that the learned potential PET-MAD searched, at 0 K with static nuclei. One-shot HSE06 is HSE06's energy and levels on r²SCAN+rVV10's orbitals, without self-consistency. The crystals' ionisation energies in HSE06, one-shot or self-consistent, against 9 from photoemission on oxides and GaN: 7% off on average (our mark is 10%), and 3 are too large in size; the changes between them are 71% off (mark 50%), and 24 of 27 go the right way. This missed our marks. A search with twice the effort, from another seed, found a lower form, by over 0.02 J/m², in 3 of 34 films with an ending or moved ions that keep their phase. The largest gain was 0.09 J/m², or 8% of their mean surface energy. The records give the forms so found, but a film with no such start may have missed as much. With hydrogen on the faces, the levels depend on which of several nearly tied arrangements is lowest. In 33 of our first 94 watered films with several forms, those within 0.1 eV of each other differed by over 0.5 eV in the vacuum's step, and by up to 1.9 eV, or 30% of an ionisation energy. One-shot gaps are wider than self-consistent ones by 10% in TiO2, 32% in CeO2, and within 5% of them in our other compounds that had both."], "members": [{"member": "HfO2", "note": "A film that we count as having left this phase is 0.20 J/m² lower in r²SCAN+rVV10. Any faces with which it leaves its phase are passed over, so its faces needn't be those that it has at other thicknesses. The bare film that its change counts from is only metastable, 0.19 J/m² over one that has left the phase, in r²SCAN+rVV10.", "r²SCAN+rVV10": 9.19, "one-shot HSE06": 9.91, "HSE06": 9.96}, {"member": "ZrO2", "note": "A film that we count as having left this phase is 0.02 J/m² lower in r²SCAN+rVV10. The bare film that its change counts from is only metastable, 0.03 J/m² over one that has left the phase, in r²SCAN+rVV10.", "r²SCAN+rVV10": 9.22, "one-shot HSE06": 9.95, "HSE06": 9.99}, {"member": "Hf0.5Zr0.5O2", "note": "A film that we count as having left this phase is 0.08 J/m² lower in r²SCAN+rVV10. The bare film that its change counts from is only metastable, 0.13 J/m² over one that has left the phase, in r²SCAN+rVV10.", "r²SCAN+rVV10": 9.22, "one-shot HSE06": 9.93, "HSE06": 9.97}], "agreement": {"margin": 0.05, "all methods": {"on_each_member's_sign": {"agree": 3, "disagree": 0}, "on_each_pair's_order": {"agree": 0, "disagree": 0, "too_close_to_tell": 3}}, "one-shot HSE06 against r²SCAN+rVV10": {"on_each_member's_sign": {"agree": 3, "disagree": 0}, "on_each_pair's_order": {"agree": 0, "disagree": 0, "too_close_to_tell": 3}, "mean_difference": 0.72, "mean_absolute_difference_as_percent_of_the_mean_size": 7.8, "mean_absolute_difference_in_changes_between_members_as_percent_of_their_mean_size": null}, "HSE06 against r²SCAN+rVV10": {"on_each_member's_sign": {"agree": 3, "disagree": 0}, "on_each_pair's_order": {"agree": 0, "disagree": 0, "too_close_to_tell": 3}, "mean_difference": 0.763, "mean_absolute_difference_as_percent_of_the_mean_size": 8.3, "mean_absolute_difference_in_changes_between_members_as_percent_of_their_mean_size": null}}}, {"quantity": "the energy of the change from the bare film, against free HCl at 0 K, in eV for each (HCl taken up)", "methods_and_checks": ["Single points, in VASP unless another code is named, on r²SCAN+rVV10 structures that the learned potential PET-MAD searched, at 0 K with static nuclei. One-shot HSE06 is HSE06's energy and levels on r²SCAN+rVV10's orbitals, without self-consistency. It hasn't been checked against measurements. A search with twice the effort, from another seed, found a lower form, by over 0.02 J/m², in 3 of 34 films with an ending or moved ions that keep their phase. The largest gain was 0.09 J/m², or 8% of their mean surface energy. The records give the forms so found, but a film with no such start may have missed as much."], "members": [{"member": "HfO2", "note": "A film that we count as having left this phase is 0.20 J/m² lower in r²SCAN+rVV10. Any faces with which it leaves its phase are passed over, so its faces needn't be those that it has at other thicknesses. The bare film that its change counts from is only metastable, 0.19 J/m² over one that has left the phase, in r²SCAN+rVV10.", "r²SCAN+rVV10": -1.527, "r²SCAN": -1.279, "PBEsol": -1.285, "LDA": -1.766, "one-shot HSE06": -1.1, "HSE06": -1.102}, {"member": "ZrO2", "note": "A film that we count as having left this phase is 0.02 J/m² lower in r²SCAN+rVV10. The bare film that its change counts from is only metastable, 0.03 J/m² over one that has left the phase, in r²SCAN+rVV10.", "r²SCAN+rVV10": -1.482, "r²SCAN": -1.246, "PBEsol": -1.253, "LDA": -1.736, "one-shot HSE06": -1.091, "HSE06": -1.098}, {"member": "Hf0.5Zr0.5O2", "note": "A film that we count as having left this phase is 0.08 J/m² lower in r²SCAN+rVV10. The bare film that its change counts from is only metastable, 0.13 J/m² over one that has left the phase, in r²SCAN+rVV10.", "r²SCAN+rVV10": -1.505, "r²SCAN": -1.264, "PBEsol": -1.271, "LDA": -1.752, "one-shot HSE06": -1.099, "HSE06": -1.103}], "agreement": {"margin": 0.03, "all methods": {"on_each_member's_sign": {"agree": 3, "disagree": 0}, "on_each_pair's_order": {"agree": 0, "disagree": 0, "too_close_to_tell": 3}}, "r²SCAN against r²SCAN+rVV10": {"on_each_member's_sign": {"agree": 3, "disagree": 0}, "on_each_pair's_order": {"agree": 1, "disagree": 0, "too_close_to_tell": 2}, "mean_difference": 0.242, "mean_absolute_difference_as_percent_of_the_mean_size": 16.1, "mean_absolute_difference_in_changes_between_members_as_percent_of_their_mean_size": null}, "PBEsol against r²SCAN+rVV10": {"on_each_member's_sign": {"agree": 3, "disagree": 0}, "on_each_pair's_order": {"agree": 1, "disagree": 0, "too_close_to_tell": 2}, "mean_difference": 0.235, "mean_absolute_difference_as_percent_of_the_mean_size": 15.6, "mean_absolute_difference_in_changes_between_members_as_percent_of_their_mean_size": null}, "LDA against r²SCAN+rVV10": {"on_each_member's_sign": {"agree": 3, "disagree": 0}, "on_each_pair's_order": {"agree": 0, "disagree": 0, "too_close_to_tell": 3}, "mean_difference": -0.247, "mean_absolute_difference_as_percent_of_the_mean_size": 16.4, "mean_absolute_difference_in_changes_between_members_as_percent_of_their_mean_size": null}, "one-shot HSE06 against r²SCAN+rVV10": {"on_each_member's_sign": {"agree": 3, "disagree": 0}, "on_each_pair's_order": {"agree": 0, "disagree": 0, "too_close_to_tell": 3}, "mean_difference": 0.408, "mean_absolute_difference_as_percent_of_the_mean_size": 27.1, "mean_absolute_difference_in_changes_between_members_as_percent_of_their_mean_size": null}, "HSE06 against r²SCAN+rVV10": {"on_each_member's_sign": {"agree": 3, "disagree": 0}, "on_each_pair's_order": {"agree": 0, "disagree": 0, "too_close_to_tell": 3}, "mean_difference": 0.404, "mean_absolute_difference_as_percent_of_the_mean_size": 26.8, "mean_absolute_difference_in_changes_between_members_as_percent_of_their_mean_size": null}}}, {"quantity": "the mean surface stress, in N/m", "methods_and_checks": ["Single points, in VASP unless another code is named, on r²SCAN+rVV10 structures that the learned potential PET-MAD searched, at 0 K with static nuclei. One-shot HSE06 is HSE06's energy and levels on r²SCAN+rVV10's orbitals, without self-consistency. It hasn't been checked against measurements. A search with twice the effort, from another seed, found a lower form, by over 0.02 J/m², in 3 of 34 films with an ending or moved ions that keep their phase. The largest gain was 0.09 J/m², or 8% of their mean surface energy. The records give the forms so found, but a film with no such start may have missed as much."], "members": [{"member": "HfO2", "note": "A film that we count as having left this phase is 0.20 J/m² lower in r²SCAN+rVV10. Any faces with which it leaves its phase are passed over, so its faces needn't be those that it has at other thicknesses. The bare film that its change counts from is only metastable, 0.19 J/m² over one that has left the phase, in r²SCAN+rVV10.", "r²SCAN+rVV10": -4.35}, {"member": "ZrO2", "note": "A film that we count as having left this phase is 0.02 J/m² lower in r²SCAN+rVV10. The bare film that its change counts from is only metastable, 0.03 J/m² over one that has left the phase, in r²SCAN+rVV10.", "r²SCAN+rVV10": -4.09}, {"member": "Hf0.5Zr0.5O2", "note": "A film that we count as having left this phase is 0.08 J/m² lower in r²SCAN+rVV10. The bare film that its change counts from is only metastable, 0.13 J/m² over one that has left the phase, in r²SCAN+rVV10.", "r²SCAN+rVV10": -4.23}]}]}